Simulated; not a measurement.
{"formula": "AgGa2Al3", "space_group": "C2/m", "property": "plasma frequency and Fermi velocity", "method": {"name": "r²SCAN", "program": "The DFT code and BoltzTraP2 26.3.1", "known_error": "In our tests on 28 metals, its plasma frequencies missed the measured ones by 13% in the median and were mostly too high, most of all in the magnets Fe and FeSn, at 1.7 and 2.6 times the measured."}, "notes": ["BoltzTraP2 interpolated the bands from 14274 irreducible k-points. The sums over the Fermi surface are at 300 K, without spin–orbit coupling. The plasma frequency is Drude's, unscreened. All electrons are taken to have one mean free path λ, which isn't calculated. Correlations that make electrons heavier are left out."], "values": {"plasma_frequency_eV": 8.43, "rms_fermi_velocity_1e5_m_per_s": 11.3, "resistivity_times_mean_free_path_1e-16_ohm_m2": 8.41, "lowest_plasma_frequency_eV": 7.9, "highest_plasma_frequency_eV": 8.76, "resistivity_times_mean_free_path_along_best_axis_1e-16_ohm_m2": 8.03, "resistivity_times_mean_free_path_along_worst_axis_1e-16_ohm_m2": 8.93}, "structure": {"cell": {"a": 5.109, "b": 8.829, "c": 8.951, "beta": 100.93}, "sites": [["Ag", "4g", 0, 0.3337, 0], ["Ga", "2a", 0, 0, 0], ["Ga", "2d", 0, 0.5, 0.5], ["Ga", "4h", 0, 0.167, 0.5], ["Al", "4i", 0.2508, 0, 0.7471], ["Al", "8j", 0.2488, 0.3323, 0.7479]], "relaxed_in": "r²SCAN", "starting_structure": "a calculated one from the Alexandria database"}, "ground_state": {"method": "r²SCAN", "program": "dft", "energy_above_hull_meV_per_atom": 77, "magnetic_order": "none"}, "notes_on_the_results": {"notes": ["The plasma frequency is 8.76 eV at 3° from a, 8.60 along b and 7.90 at 3° from the normal to the ab plane, with a root mean square of 8.43. On their own k-mesh, these sums have 0.35 states per eV and atom at the Fermi level.", "The resistivity times λ is 8.03 × 10⁻¹⁶ Ω m² at 4° from a, 8.31 along b and 8.93 at 4° from the normal to the ab plane, with a harmonic mean of 8.41."]}, "run_times": {"this_property": ["r²SCAN single point with band energies, 22 runs (12 atoms, 288 k-points): from 11 s (bands at 115 k-points) to 44 s (bands at 1,727 k-points) on 16 vCPUs (AMD EPYC), summing to 11 min.", "BoltzTraP2, band interpolation and Boltzmann transport, 4 runs (12 atoms, 8 bands): from 18 s (115 irreducible k-points) to 44 s (2,472 irreducible k-points) on 4 vCPUs (AMD EPYC), summing to 98 s.", "BoltzTraP2, band interpolation and Boltzmann transport, 2 runs (12 atoms, 8 bands): 1.9 min (6,910 irreducible k-points) and 15 min (14,274 irreducible k-points) on 32 vCPUs (AMD EPYC).", "Together these used 12 vCPU-hours."]}}